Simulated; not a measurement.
{"formula": "CaCrF5", "space_group": "P2_1/c", "property": "effective masses", "method": {"name": "r²SCAN+U without spin–orbit coupling or phonons, as the bare bands' conductivity masses, averaged over each edge's carriers at 300 K", "program": "The DFT code and BoltzTraP2 26.3.1"}, "notes": ["A carrier's mass is the harmonic mean over directions.", "The distance to the next band is the least at one k-point, among the states within 0.1 eV of the edge.", "A density-of-states mass is that of one band with both spins which would hold as many carriers.", "The moments are held in their order, which a real crystal may have lost at 300 K. Another order, even of nearly the same energy, can halve or double a heavy mass.", "Values are capped at 50 mₑ. A heavier mass is only rough, and the interpolation's noise can make it far too light.", "These masses can depend strongly on the U, and with the same U two codes differed by a quarter in one of our tests. Real carriers in such a crystal may hop as small polarons, which are left out.", "Coordinates of k are in the reciprocal axes of the conventional cell.", "The remaining notes are on the crystal's structure and ground state.", "In our tests on five chlorides and bromides, the gap in r²SCAN with a U was up to 1.5 eV too narrow. We have tested no fluoride, whose gap may be several eV too narrow.", "r²SCAN+U can choose the wrong magnetic order, or give one to a crystal that really has none."], "caution": "Some of these results are doubtful; see the notes after them.", "values": {"electron_mass_mₑ": 2.0, "electron_masses_by_direction_mₑ": {"along c": 0.68, "along b": 36, "normal to the bc plane": "over 50"}, "electron_density_of_states_mass_mₑ": 4.3, "effective_density_of_conduction_states_at_300_K_per_cm3": 2.2e+20, "conduction_bottom_at": "zone-boundary point k = (0.5, 0, 0)", "distance_to_the_next_conduction_band_of_its_spin_eV": 0.0, "distance_to_the_conduction_bottom_of_the_other_spin_eV": 1.37, "hole_mass_mₑ": 23, "hole_masses_by_direction_mₑ": {"at 4° from the normal to the bc plane": 15, "along b": 21, "at 4° from c": "over 50"}, "hole_density_of_states_mass_mₑ": 9.1, "effective_density_of_valence_states_at_300_K_per_cm3": 6.9e+20, "valence_top_at": "zone-boundary point k = (0.5, 0, 0)", "distance_to_the_next_valence_band_of_its_spin_eV": 0.0, "distance_to_the_valence_top_of_the_other_spin_eV": 2.06}, "structure": {"cell": {"a": 5.44, "b": 10.102, "c": 7.498, "beta": 109.72}, "sites": [["Ca", "4e", 0.0312, 0.0204, 0.2551], ["Cr", "4e", 0.3919, 0.2459, 0.5996], ["F", "4e", 0.105, 0.122, 0.5556], ["F", "4e", 0.1466, 0.1123, 0.004], ["F", "4e", 0.3266, 0.6399, 0.362], ["F", "4e", 0.3617, 0.2007, 0.3412], ["F", "4e", 0.3844, 0.603, 0.8074]], "relaxed_in": "r²SCAN+U (U = 1 eV on Cr)", "starting_structure": "a calculated one from the Alexandria database"}, "ground_state": {"method": "r²SCAN+U", "program": "dft", "energy_above_hull_meV_per_atom": 9, "magnetic_order": "ferromagnetic", "kind_of_order_is_decided_in_this_method": false}, "notes_on_the_results": {"notes": ["Electrons, whose edge lies at the zone-boundary point k = (0.5, 0, 0): 0.68 mₑ along c, 36.2 along b and 70 normal to the bc plane, with a harmonic mean of 2.00. Their density-of-states mass, that of one band with both spins which would hold as many carriers as all their valleys do, is 4.30 mₑ. At the edge's own wavevector, the next band of its spin lies 0.07 eV higher. Among the states within 0.1 eV of the edge, that vertical distance falls to zero. The other spin's edge lies about 1.37 eV higher.", "Holes, whose edge lies at the zone-boundary point k = (0.5, 0, 0): 15.0 mₑ at 4° from the normal to the bc plane, 21.1 along b and 57 at 4° from c, with a harmonic mean of 22.8. Their density-of-states mass, that of one band with both spins which would hold as many carriers as all their valleys do, is 9.15 mₑ. At the edge's own wavevector, the next band of its spin lies 0.08 eV lower. Among the states within 0.1 eV of the edge, that vertical distance falls to zero. The other spin's edge lies about 2.06 eV lower.", "The remaining notes are on the crystal's structure and ground state.", "The magnetic order is undecided, since the lowest states are too close to rank with confidence.", "The gap depends on the order: in r²SCAN+U and on the same k-points, another state, with opposed spins and no net moment, has a gap that is 0.46 eV wider."], "on_the_method": {"known_error": "We have no test on magnets or on bands as narrow as its holes', whose masses depend strongly on the functional and the U, and whose real carriers often hop as small polarons."}}, "run_times": {"this_property": ["r²SCAN+U single point with band energies, 5 runs (28 atoms, 108 k-points, spin-polarised): from 50 s (bands at 52 k-points) to 2.0 min (bands at 320 k-points) on 16 vCPUs (AMD EPYC), summing to 7.7 min.", "BoltzTraP2, band interpolation and Boltzmann transport (28 atoms, 14 bands, 569 irreducible k-points): 6 s on 4 vCPUs (AMD EPYC).", "Together these used 2.1 vCPU-hours."]}}